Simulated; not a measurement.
{"material": "amorphous Al₁O₀.₆N₀.₆ on monolayer WSe₂", "family": "amorphous insulators on monolayer channels", "design": {"channel": "WSe2", "host": "Al", "guest": null, "share": 0.3, "nitrogen": 0.5}, "what": "one periodic stack of amorphous Al₁O₀.₆N₀.₆ and monolayer WSe₂, with two interfaces", "formula": "Al74W12H8N46O46Se24", "method": "A stack is periodic, with one perfect trigonal prismatic sheet of 12 formula units between the two faces of a film of the insulator. The film was melted and quenched alone by the learned potential PET-MAD, with every mass set to 25 u, and four hydrogens on each face, which extra anions balance (two H₂O in an oxide). Restraints kept it within 21 Å, the anions apart, and each hydrogen on an anion near its face. That potential, with D3's dispersion, laid the sheet on the film and set the stack's height. Then r²SCAN+rVV10 relaxed its atoms for up to about eight steps at Γ, and r²SCAN at one other k-point lined up the sheet and the film's middle by the potentials at their atoms. The insulator's edges are medians over 6 cells of the glass alone, which PET-MAD quenched and r²SCAN relaxed. They are from PBE0 with 1/ε∞ of exact exchange, in one snapshot of PET-MAD's zero-point and 300 K vibrations. The sheet is cut from the 2H crystal, as r²SCAN+rVV10 relaxes that. Its edges are the free sheet's in HSE06, each moved as spin–orbit coupling moves r²SCAN's. The code is our DFT code, but for the crystal, the spin–orbit shifts and the glass's ε∞, which are VASP's.", "check_against_measurements": {"summary": "This method failed its check, against 20 barriers for holes by photoemission on MoS₂ and WS₂ of one or more layers. A change of insulator was 1.31 eV off (root mean square), where 0.5 was allowed and predicting no change gives 1.28. The values were 1.0 eV off, and the worst, one each of TiO₂ and ZnO, 2.5 eV. Three changes of channel on silica were 0.95 eV off, against 0.57. Six conduction edges by internal photoemission were from 0.4 eV too low to 1.4 eV too high. These figures are from before hydrogen was tethered to the anions in the melt. The channel's gap, which the barrier for electrons subtracts, is unchecked, as are the density, the permittivity and the bonds.", "properties": {}}, "caveats": ["The barriers rest on the dipoles of the film's faces, which the potential and the assumed amount of hydrogen set, and the standard errors leave that out. The potential feels no long-range field, and nothing keeps a film unpolarised. So a stack's barriers are for the film's middle, between faces whose own can differ by 2 eV. An insulator that is grown on a sheet may meet it quite differently, and its screening of the sheet's gap isn't included.", "A stack has a gap if r²SCAN gives it over 0.3 eV at its one k-point. The others are averaged in, and the mean is unsound if they are the majority.", "By our own rule, a cell is partly crystallised if its cations' strongest Bragg peak is over half a perfect crystal's. Glassy ones have 0.15 to 0.4 of it, and some lie between.", "The hybrid's gaps of these glasses can miss those of real films by about 2 eV either way. Silica's is 9.9 eV against a measured 8.9 (Afanas'ev and Stesmans, 2000).", "The quick quench leaves defects in some films, such as molecules of water, or silicon with under four anions."], "this_stack": {"electron_barrier_ev": 1.215, "hole_barrier_ev": 1.722, "r2scan_gap_at_one_k_point_ev": 1.8}, "mean_of_all_stacks": {"electron_barrier_ev": 1.141, "hole_barrier_ev": 1.794, "percent_with_a_gap": 100.0}, "partly_crystallised": false, "strongest_bragg_peak_of_the_cations": 0.167, "closest_pair_across_without_hydrogen": {"atoms": "Se–Al", "angstrom": 2.73}, "hydrogens_on_no_anion": 0, "oxygens_with_two_or_more_hydrogens": 0, "quench_ps": 14.1, "structure_from_learned_potential": {"lattice_angstrom": [[11.424, 0.0, 0.0], [-5.712, 9.894, 0.0], [0.0, 0.0, 26.173]], "sites_fractional": [["W", 0.1886, 0.6711, 0.056], ["Se", 0.8555, 0.3373, 0.9909], ["Se", 0.8561, 0.3378, 0.1185], ["W", 0.356, 0.0039, 0.0559], ["Se", 0.0234, 0.6732, 0.9926], ["Se", 0.0208, 0.6703, 0.1192], ["W", 0.1879, 0.1721, 0.0557], ["Se", 0.8551, 0.8377, 0.9926], ["Se", 0.8529, 0.8365, 0.1196], ["W", 0.3544, 0.505, 0.0548], ["Se", 0.0211, 0.1699, 0.9918], ["Se", 0.0205, 0.1711, 0.1189], ["W", 0.5211, 0.8378, 0.0555], ["Se", 0.1875, 0.5048, 0.9917], ["Se", 0.1882, 0.5035, 0.119], ["W", 0.5205, 0.3361, 0.0538], ["Se", 0.1903, 0.006, 0.9939], ["Se", 0.189, 0.0059, 0.1196], ["W", 0.6874, 0.6712, 0.0553], ["Se", 0.3532, 0.3371, 0.9912], ["Se", 0.3557, 0.3399, 0.1178], ["W", 0.8542, 0.0039, 0.0558], ["Se", 0.5212, 0.6714, 0.9918], ["Se", 0.5211, 0.6709, 0.1188], ["W", 0.6893, 0.1709, 0.055], ["Se", 0.3544, 0.8374, 0.992], ["Se", 0.355, 0.8372, 0.1197], ["W", 0.8564, 0.5037, 0.0547], ["Se", 0.5214, 0.1688, 0.9911], ["Se", 0.5233, 0.1714, 0.1178], ["W", 0.0212, 0.838, 0.0564], ["Se", 0.6893, 0.5047, 0.991], ["Se", 0.6877, 0.502, 0.1166], ["W", 0.0218, 0.3375, 0.0552], ["Se", 0.6884, 0.0036, 0.9919], ["Se", 0.6879, 0.0045, 0.1192], ["N", 0.4949, 0.815, 0.7754], ["O", 0.741, 0.1159, 0.781], ["O", 0.422, 0.4092, 0.7032], ["Al", 0.1388, 0.7662, 0.5788], ["O", 0.4127, 0.7986, 0.4423], ["Al", 0.5113, 0.4027, 0.5451], ["N", 0.6942, 0.3324, 0.2295], ["Al", 0.3865, 0.896, 0.7562], ["Al", 0.0565, 0.9077, 0.6306], ["O", 0.0772, 0.4732, 0.7258], ["Al", 0.6527, 0.5652, 0.4528], ["Al", 0.5759, 0.7649, 0.3556], ["O", 0.6504, 0.5278, 0.8442], ["N", 0.9802, 0.1602, 0.7147], ["Al", 0.3562, 0.7718, 0.3775], ["O", 0.1955, 0.453, 0.5634], ["O", 0.43, 0.6921, 0.523], ["N", 0.6733, 0.1105, 0.5989], ["Al", 0.9648, 0.921, 0.8368], ["Al", 0.5822, 0.1136, 0.6628], ["O", 0.0722, 0.2008, 0.5058], ["O", 0.981, 0.3274, 0.4272], ["Al", 0.0308, 0.0335, 0.4803], ["O", 0.0027, 0.765, 0.3481], ["Al", 0.1506, 0.5035, 0.617], ["N", 0.6556, 0.4081, 0.7475], ["O", 0.6286, 0.185, 0.422], ["Al", 0.4738, 0.5781, 0.2632], ["Al", 0.5473, 0.4148, 0.338], ["Al", 0.8317, 0.3366, 0.4467], ["N", 0.237, 0.9447, 0.6175], ["N", 0.2024, 0.0755, 0.3158], ["Al", 0.5994, 0.1119, 0.8252], ["Al", 0.5928, 0.4087, 0.2118], ["O", 0.9457, 0.3088, 0.8477], ["O", 0.9062, 0.447, 0.7863], ["Al", 0.3131, 0.0966, 0.8008], ["Al", 0.4075, 0.8414, 0.5061], ["Al", 0.4979, 0.3047, 0.7201], ["Al", 0.3615, 0.0603, 0.3302], ["N", 0.755, 0.8221, 0.8481], ["O", 0.5102, 0.8674, 0.3361], ["O", 0.7205, 0.5543, 0.3224], ["Al", 0.8172, 0.2948, 0.623], ["N", 0.8073, 0.4322, 0.5956], ["O", 0.9522, 0.0741, 0.8262], ["O", 0.2099, 0.7391, 0.5215], ["O", 0.802, 0.674, 0.4164], ["O", 0.6128, 0.9444, 0.5115], ["Al", 0.3695, 0.6546, 0.8095], ["O", 0.5933, 0.6848, 0.4622], ["O", 0.9416, 0.4953, 0.489], ["Al", 0.6217, 0.1004, 0.529], ["Al", 0.6143, 0.8582, 0.8348], ["Al", 0.87, 0.38, 0.2347], ["N", 0.5291, 0.24, 0.329], ["Al", 0.3398, 0.1375, 0.62], ["N", 0.409, 0.2761, 0.7894], ["O", 0.6703, 0.0209, 0.8633], ["Al", 0.7914, 0.4351, 0.5288], ["O", 0.7475, 0.2633, 0.5066], ["O", 0.3902, 0.4125, 0.4975], ["Al", 0.735, 0.6775, 0.2732], ["Al", 0.0718, 0.8626, 0.7503], ["N", 0.2258, 0.3041, 0.4041], ["N", 0.9368, 0.7548, 0.7991], ["O", 0.6125, 0.7125, 0.2996], ["Al", 0.3367, 0.1011, 0.5144], ["N", 0.0206, 0.5442, 0.2433], ["Al", 0.9865, 0.7061, 0.8595], ["Al", 0.041, 0.2789, 0.2841], ["Al", 0.8547, 0.59, 0.6243], ["N", 0.4658, 0.9353, 0.6868], ["Al", 0.4113, 0.6421, 0.4506], ["O", 0.4181, 0.5458, 0.7802], ["O", 0.9029, 0.2558, 0.2503], ["N", 0.6632, 0.2793, 0.8509], ["N", 0.13, 0.4398, 0.3257], ["O", 0.1623, 0.0485, 0.5251], ["Al", 0.1599, 0.7888, 0.3698], ["N", 0.4245, 0.2456, 0.2275], ["Al", 0.1759, 0.589, 0.2804], ["O", 0.2006, 0.5787, 0.8199], ["Al", 0.3305, 0.3731, 0.7726], ["N", 0.4368, 0.0178, 0.5052], ["N", 0.1632, 0.271, 0.242], ["Al", 0.4535, 0.0724, 0.4342], ["Al", 0.12, 0.6007, 0.4752], ["Al", 0.3797, 0.3289, 0.4377], ["O", 0.9924, 0.3492, 0.6324], ["N", 0.3981, 0.4184, 0.3074], ["N", 0.0211, 0.9959, 0.4124], ["O", 0.1617, 0.3217, 0.7814], ["N", 0.1712, 0.6713, 0.6338], ["Al", 0.0709, 0.3364, 0.6902], ["N", 0.6945, 0.6939, 0.7459], ["Al", 0.8399, 0.1341, 0.8371], ["O", 0.3788, 0.1797, 0.453], ["Al", 0.5991, 0.6579, 0.6199], ["N", 0.1356, 0.0291, 0.7849], ["Al", 0.5283, 0.5909, 0.726], ["Al", 0.0279, 0.4661, 0.3773], ["Al", 0.1251, 0.3325, 0.4571], ["Al", 0.8001, 0.1293, 0.7185], ["N", 0.8399, 0.4257, 0.3807], ["N", 0.2004, 0.806, 0.73], ["N", 0.3305, 0.9493, 0.3863], ["Al", 0.2951, 0.2525, 0.2701], ["Al", 0.2921, 0.4535, 0.3544], ["N", 0.4087, 0.6258, 0.3803], ["Al", 0.3562, 0.5198, 0.5419], ["N", 0.9673, 0.7544, 0.5863], ["N", 0.2359, 0.2157, 0.6224], ["Al", 0.0643, 0.1427, 0.7732], ["Al", 0.8439, 0.3942, 0.8499], ["O", 0.4358, 0.0136, 0.2723], ["N", 0.6069, 0.567, 0.2256], ["O", 0.4675, 0.7242, 0.8675], ["N", 0.7358, 0.9666, 0.68], ["Al", 0.5636, 0.8455, 0.7063], ["N", 0.1264, 0.6407, 0.4076], ["Al", 0.8097, 0.4185, 0.7284], ["Al", 0.7493, 0.6848, 0.8077], ["Al", 0.0615, 0.437, 0.7953], ["Al", 0.7101, 0.9687, 0.6097], ["N", 0.9665, 0.0051, 0.6042], ["O", 0.7446, 0.1458, 0.34], ["Al", 0.6851, 0.2508, 0.3604], ["O", 0.4694, 0.1882, 0.6685], ["Al", 0.9173, 0.9993, 0.6757], ["Al", 0.6606, 0.8201, 0.5105], ["Al", 0.5951, 0.3638, 0.8124], ["N", 0.853, 0.8869, 0.4949], ["Al", 0.5429, 0.194, 0.2598], ["N", 0.6899, 0.8095, 0.5804], ["O", 0.5143, 0.6858, 0.6743], ["Al", 0.3361, 0.3905, 0.6399], ["Al", 0.0835, 0.6281, 0.7018], ["N", 0.7534, 0.2483, 0.6904], ["O", 0.5359, 0.4421, 0.4063], ["N", 0.3645, 0.6646, 0.2491], ["O", 0.7279, 0.6323, 0.6457], ["O", 0.227, 0.5134, 0.4685], ["Al", 0.8187, 0.0554, 0.3529], ["O", 0.9192, 0.5471, 0.8827], ["N", 0.908, 0.588, 0.6933], ["Al", 0.1227, 0.1348, 0.3699], ["Al", 0.8518, 0.8507, 0.4241], ["O", 0.892, 0.8273, 0.2721], ["Al", 0.1136, 0.1515, 0.5704], ["O", 0.7443, 0.8891, 0.3808], ["Al", 0.0334, 0.9073, 0.3092], ["O", 0.987, 0.1369, 0.3319], ["Al", 0.2869, 0.8492, 0.6633], ["N", 0.4246, 0.0287, 0.8017], ["Al", 0.4039, 0.8415, 0.2825], ["N", 0.6671, 0.4822, 0.5087], ["N", 0.4656, 0.4988, 0.5919], ["Al", 0.8539, 0.5966, 0.3678], ["O", 0.232, 0.4483, 0.6642], ["N", 0.2426, 0.7506, 0.316], ["N", 0.9737, 0.8758, 0.6944], ["N", 0.0334, 0.8655, 0.8882], ["Al", 0.8694, 0.8446, 0.5628], ["Al", 0.8232, 0.6938, 0.7062], ["O", 0.4347, 0.2241, 0.5619], ["H", 0.015, 0.6266, 0.2327], ["H", 0.3765, 0.1856, 0.1969], ["H", 0.1158, 0.2164, 0.2104], ["H", 0.353, 0.6606, 0.2101], ["H", 0.7488, 0.8034, 0.8866], ["H", 0.6731, 0.5265, 0.8797], ["H", 0.4612, 0.6879, 0.9014], ["H", 0.0704, 0.9048, 0.9227]]}, "structure_after_r2scan": {"lattice_angstrom": [[11.424, 0.0, 0.0], [-5.712, 9.894, 0.0], [0.0, 0.0, 26.173]], "sites_fractional": [["W", 0.1937, 0.6752, 0.0552], ["Se", 0.8611, 0.3417, 0.9899], ["Se", 0.8619, 0.3419, 0.1182], ["W", 0.3615, 0.0081, 0.0552], ["Se", 0.0285, 0.6771, 0.9915], ["Se", 0.0267, 0.6747, 0.119], ["W", 0.1937, 0.1769, 0.0552], ["Se", 0.8599, 0.8417, 0.9917], ["Se", 0.8589, 0.8409, 0.1197], ["W", 0.3599, 0.5094, 0.0544], ["Se", 0.0262, 0.1737, 0.9909], ["Se", 0.0258, 0.1753, 0.1185], ["W", 0.5267, 0.8423, 0.0549], ["Se", 0.1932, 0.5094, 0.9905], ["Se", 0.1932, 0.5077, 0.1189], ["W", 0.5252, 0.3397, 0.0538], ["Se", 0.196, 0.0108, 0.9931], ["Se", 0.1942, 0.0095, 0.1193], ["W", 0.6932, 0.6755, 0.0551], ["Se", 0.3591, 0.3419, 0.9904], ["Se", 0.3603, 0.3444, 0.1181], ["W", 0.8595, 0.0076, 0.0553], ["Se", 0.5274, 0.676, 0.9912], ["Se", 0.5266, 0.6757, 0.1187], ["W", 0.6948, 0.1757, 0.0543], ["Se", 0.3598, 0.8417, 0.991], ["Se", 0.3603, 0.8413, 0.1193], ["W", 0.8623, 0.5079, 0.0541], ["Se", 0.5268, 0.1735, 0.9902], ["Se", 0.5285, 0.1743, 0.1178], ["W", 0.0262, 0.8418, 0.0557], ["Se", 0.694, 0.5085, 0.9907], ["Se", 0.6939, 0.5064, 0.1168], ["W", 0.0273, 0.3419, 0.0543], ["Se", 0.6941, 0.0081, 0.991], ["Se", 0.6932, 0.009, 0.119], ["N", 0.4938, 0.8147, 0.7759], ["O", 0.739, 0.1139, 0.7809], ["O", 0.4184, 0.4082, 0.7037], ["Al", 0.1369, 0.7649, 0.5788], ["O", 0.4128, 0.7984, 0.4425], ["Al", 0.5104, 0.4021, 0.5451], ["N", 0.6944, 0.3317, 0.2287], ["Al", 0.3841, 0.8939, 0.7566], ["Al", 0.0544, 0.9055, 0.631], ["O", 0.0738, 0.4713, 0.726], ["Al", 0.6524, 0.5647, 0.4527], ["Al", 0.5753, 0.7642, 0.3554], ["O", 0.6478, 0.5261, 0.8444], ["N", 0.9775, 0.1583, 0.7144], ["Al", 0.3549, 0.7711, 0.3776], ["O", 0.1951, 0.4524, 0.5644], ["O", 0.4324, 0.6932, 0.5231], ["N", 0.669, 0.1097, 0.5995], ["Al", 0.9646, 0.9196, 0.8368], ["Al", 0.5788, 0.1125, 0.6633], ["O", 0.0706, 0.2001, 0.5062], ["O", 0.982, 0.3282, 0.4276], ["Al", 0.0287, 0.0325, 0.4806], ["O", 0.0018, 0.764, 0.348], ["Al", 0.1475, 0.5022, 0.6173], ["N", 0.6525, 0.4096, 0.7475], ["O", 0.6277, 0.1849, 0.4225], ["Al", 0.4737, 0.5774, 0.263], ["Al", 0.5473, 0.4142, 0.338], ["Al", 0.8324, 0.3373, 0.447], ["N", 0.2351, 0.9435, 0.6179], ["N", 0.202, 0.0742, 0.3154], ["Al", 0.597, 0.1094, 0.8255], ["Al", 0.593, 0.4083, 0.2115], ["O", 0.9438, 0.3071, 0.8476], ["O", 0.9027, 0.4453, 0.7866], ["Al", 0.3106, 0.0943, 0.8013], ["Al", 0.408, 0.8414, 0.506], ["Al", 0.4943, 0.3038, 0.7205], ["Al", 0.3609, 0.058, 0.3301], ["N", 0.7543, 0.8203, 0.8493], ["O", 0.5093, 0.8661, 0.3362], ["O", 0.72, 0.5532, 0.322], ["Al", 0.8144, 0.2938, 0.6232], ["N", 0.8054, 0.4319, 0.596], ["O", 0.9492, 0.071, 0.8255], ["O", 0.2099, 0.7379, 0.522], ["O", 0.8017, 0.6732, 0.4165], ["O", 0.6131, 0.9453, 0.5122], ["Al", 0.3673, 0.6539, 0.8098], ["O", 0.5929, 0.6843, 0.4618], ["O", 0.9417, 0.4959, 0.4891], ["Al", 0.6204, 0.101, 0.529], ["Al", 0.6135, 0.8566, 0.8355], ["Al", 0.8696, 0.3796, 0.2362], ["N", 0.5291, 0.2392, 0.3288], ["Al", 0.3374, 0.1365, 0.6202], ["N", 0.4057, 0.2742, 0.7895], ["O", 0.6692, 0.0198, 0.8637], ["Al", 0.7914, 0.4358, 0.529], ["O", 0.7483, 0.2637, 0.5069], ["O", 0.3894, 0.4108, 0.4977], ["Al", 0.7348, 0.6765, 0.2725], ["Al", 0.0696, 0.8606, 0.7505], ["N", 0.2261, 0.3038, 0.4039], ["N", 0.9351, 0.7527, 0.7996], ["O", 0.6127, 0.7105, 0.3], ["Al", 0.3355, 0.1003, 0.5143], ["N", 0.0212, 0.5439, 0.2427], ["Al", 0.9867, 0.7047, 0.8598], ["Al", 0.0412, 0.2784, 0.2841], ["Al", 0.8531, 0.5896, 0.6247], ["N", 0.4634, 0.9332, 0.6872], ["Al", 0.412, 0.6425, 0.4501], ["O", 0.4162, 0.5449, 0.7807], ["O", 0.9025, 0.2548, 0.2505], ["N", 0.6609, 0.2776, 0.8504], ["N", 0.13, 0.4397, 0.3254], ["O", 0.1612, 0.0482, 0.5252], ["Al", 0.159, 0.7877, 0.3699], ["N", 0.4253, 0.2451, 0.2271], ["Al", 0.1769, 0.5895, 0.28], ["O", 0.1981, 0.5787, 0.8197], ["Al", 0.3281, 0.3726, 0.7723], ["N", 0.4358, 0.0172, 0.5052], ["N", 0.1637, 0.2712, 0.2415], ["Al", 0.4524, 0.0709, 0.4341], ["Al", 0.1203, 0.6004, 0.4752], ["Al", 0.3798, 0.3281, 0.4377], ["O", 0.9897, 0.347, 0.6328], ["N", 0.3981, 0.4176, 0.3071], ["N", 0.0196, 0.9961, 0.4129], ["O", 0.159, 0.32, 0.7812], ["N", 0.1681, 0.6702, 0.6342], ["Al", 0.069, 0.335, 0.6907], ["N", 0.6939, 0.6977, 0.7466], ["Al", 0.8381, 0.1323, 0.8369], ["O", 0.3776, 0.1781, 0.4528], ["Al", 0.5973, 0.6573, 0.6201], ["N", 0.1337, 0.0276, 0.7848], ["Al", 0.5276, 0.5899, 0.7266], ["Al", 0.0282, 0.4659, 0.3771], ["Al", 0.1254, 0.3319, 0.4571], ["Al", 0.7977, 0.1285, 0.7184], ["N", 0.8401, 0.4255, 0.3808], ["N", 0.1983, 0.8045, 0.7303], ["N", 0.3293, 0.9476, 0.3865], ["Al", 0.2949, 0.2512, 0.2697], ["Al", 0.2918, 0.4531, 0.3541], ["N", 0.4077, 0.6254, 0.3799], ["Al", 0.3541, 0.5193, 0.5409], ["N", 0.9657, 0.7534, 0.5866], ["N", 0.2343, 0.2154, 0.6232], ["Al", 0.0622, 0.1408, 0.7729], ["Al", 0.8419, 0.3927, 0.8502], ["O", 0.4362, 0.0129, 0.2718], ["N", 0.6064, 0.5667, 0.2247], ["O", 0.4652, 0.7232, 0.8677], ["N", 0.7334, 0.9661, 0.6796], ["Al", 0.5623, 0.8443, 0.7067], ["N", 0.129, 0.6401, 0.4074], ["Al", 0.8061, 0.4179, 0.7285], ["Al", 0.7482, 0.6838, 0.8082], ["Al", 0.0588, 0.4363, 0.7955], ["Al", 0.705, 0.9675, 0.6093], ["N", 0.9662, 0.0033, 0.6045], ["O", 0.7448, 0.145, 0.3409], ["Al", 0.6848, 0.2499, 0.3608], ["O", 0.4652, 0.186, 0.6696], ["Al", 0.9143, 0.9975, 0.6753], ["Al", 0.6576, 0.818, 0.5108], ["Al", 0.5923, 0.3621, 0.8125], ["N", 0.8513, 0.8852, 0.4953], ["Al", 0.5435, 0.1932, 0.2596], ["N", 0.6883, 0.8096, 0.5808], ["O", 0.5125, 0.6843, 0.6749], ["Al", 0.3334, 0.3909, 0.6397], ["Al", 0.0808, 0.6267, 0.7021], ["N", 0.7502, 0.2477, 0.6908], ["O", 0.5358, 0.441, 0.4063], ["N", 0.3658, 0.6651, 0.2491], ["O", 0.7254, 0.6308, 0.6462], ["O", 0.2287, 0.5131, 0.4694], ["Al", 0.82, 0.0555, 0.3535], ["O", 0.9174, 0.5455, 0.8831], ["N", 0.9055, 0.5878, 0.6938], ["Al", 0.1226, 0.1333, 0.3699], ["Al", 0.8511, 0.8497, 0.4243], ["O", 0.8929, 0.825, 0.2703], ["Al", 0.1122, 0.1504, 0.5708], ["O", 0.7441, 0.889, 0.381], ["Al", 0.0341, 0.9047, 0.3075], ["O", 0.9877, 0.1373, 0.3321], ["Al", 0.284, 0.8481, 0.6639], ["N", 0.4216, 0.026, 0.8023], ["Al", 0.4042, 0.8411, 0.2823], ["N", 0.6665, 0.482, 0.509], ["N", 0.4635, 0.4983, 0.5918], ["Al", 0.853, 0.596, 0.3675], ["O", 0.2299, 0.4484, 0.6647], ["N", 0.2419, 0.7507, 0.3156], ["N", 0.9714, 0.875, 0.6949], ["N", 0.0372, 0.8658, 0.8878], ["Al", 0.8675, 0.8439, 0.5632], ["Al", 0.8208, 0.6939, 0.7066], ["O", 0.4326, 0.223, 0.5623], ["H", 0.0164, 0.6268, 0.2318], ["H", 0.377, 0.1839, 0.1968], ["H", 0.1113, 0.2104, 0.2118], ["H", 0.3542, 0.6608, 0.2103], ["H", 0.7485, 0.8034, 0.8878], ["H", 0.6709, 0.5262, 0.88], ["H", 0.4596, 0.6845, 0.9009], ["H", 0.075, 0.9049, 0.9222]]}, "definitions": "The barrier for holes is the channel's valence edge less the insulator's, and that for electrons is the insulator's conduction edge less the channel's. By our own rule, the glass's valence edge passes over one filled level for every 20 anions, which in oxides usually puts it 0.2 to 0.7 eV under the highest, and with nitrogen can put it further. Its conduction edge passes over up to as many empty levels that are spread over fewer than ten atoms.", "run_times": ["r²SCAN and HSE06 on the channel in our DFT code, 2 runs (3 to 12 atoms): 24 to 45 s each on 16 vCPUs (AMD EPYC, Intel Xeon).", "melt, quench and vibrations of the glass with PET-MAD, 6 runs (132 atoms): 2,852 to 2,933 s each on 4 vCPUs (AMD EPYC).", "r²SCAN relaxation of the glass in our DFT code, 6 runs (132 atoms): 133 to 817 s each on 16 vCPUs (AMD EPYC, Intel Xeon).", "levels of the glass in our DFT code, once with HSE06 and twice with dielectric-dependent PBE0, 6 runs (132 atoms): 118 to 254 s each on 16 vCPUs (AMD EPYC, Intel Xeon).", "melt and quench of the film with PET-MAD, 16 runs (174 atoms): 2,752 to 4,100 s each on 4 vCPUs (AMD EPYC).", "relaxation of the sheet on the film with PET-MAD and D3, 16 runs (210 atoms): 309 to 1,472 s each on 4 vCPUs (AMD EPYC, Intel Xeon).", "r²SCAN+rVV10 relaxation of the stack in our DFT code, 16 runs (210 atoms): 64 to 132 s each on 16 vCPUs (AMD EPYC, Intel Xeon)."]}